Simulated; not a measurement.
{"molecule": "Y(EtCp)2", "what": "How bis(ethylcyclopentadienyl)yttrium ionises, takes up an electron and breaks into ions, in the gas", "formula": "C14H18Y", "ligands": {"EtCp": "ethylcyclopentadienyl"}, "about": "Each species is calculated as one molecule in vacuum, in its lowest form found. Molecules are chosen to fill series, and some have never been made.", "series": ["The ions of M(EtCp)2, in the gas", "The ions of YX2, in the gas", "The ions of Y(EtCp)ₙ, in the gas", "Ions by the loss of EtCp from M(EtCp)2, in the gas", "Ions by the loss of X from YX2, in the gas", "Ions by the loss of EtCp from Y(EtCp)ₙ, in the gas"], "method": {"program": "PySCF 2.15.1, with density fitting. Our own code converges most of its orbitals, by direct minimisation, moves the atoms, and does some of its sums in a faster order.", "structures": "Relaxed in ωB97X-D3(BJ) and def2-TZVP (def2-SVP on C and H past 12 atoms), with core potentials beyond Kr, and with diffuse s and p functions for an anion. Differences of its forces gave the harmonic vibrations. Hirshfeld's charges and spins rest on spherical, spin-restricted Hartree–Fock atoms in their ground configurations, with fractional fillings.", "search": "A neutral's shapes, conformers and spins were searched with the learned potential OrbMol-v2, and then with DFT. Each ion was relaxed in its likely spins, first in def2-SVP, from the neutral's structure, from forms that the potential proposed and, with up to 8 atoms, from stretched and bent ones. It's the lowest form that any start reached, even if its bonds changed. Other isomers weren't searched for, and may lie lower. For Y(EtCp)⁺, a low form with other bonds that the search had passed over was then tried in ωB97M-V. Whatever its spin, such a further form is given only if, with the shared terms, it's over 0.05 eV below the first in ωB97M-V, and below it in another functional too.", "energies": "Differences of single points on those structures, with all electrons and scalar relativity (X2C), in x2c-TZVPPall with diffuse s, p and d functions (on H, x2c-TZVPall with a diffuse s). Each electronic state is the lowest found in ωB97X-D3(BJ), and the other methods start from it. Open shells are unrestricted, and so is a singlet where that was found to lower it. The main method is ωB97M-V, whose VV10 term is added after convergence, and B2GP-PLYP is a double hybrid. Each species has the spin that is lowest in ωB97M-V, unless all three other functionals put another lower. PBE0, and r²SCAN more so, tend to spread a hole or an extra electron too widely, which makes such ions too stable. An anion counts only if it holds its electron, in ωB97M-V and at its own structure, since the energy of one that doesn't depends on the basis.", "shared_terms": "Every method's value includes the same spin–orbit shift, from two-component X2C with Boettger's screening, in a split-valence basis, with 30% exact and 70% non-collinear Slater exchange, whose spin part is scaled where a transition metal's spin would otherwise change. In tests that scaling itself lowered a state by up to 0.14 eV (2% of an ionisation energy), and which states had it isn't recorded. The shift can also miss much of a degenerate level's lowering, which matters most in small radicals of heavy metals. Adiabatic values and thresholds are for 0 K, with the same unscaled zero-point energies. Vertical ones have none. An affinity is positive where the anion lies below the neutral.", "neutrals_whose_search_was_refined_in_PBE0-D3(BJ)_in_dft": ["Y(EtCp)2", "EtCp"]}, "checks_against_measurements": ["On 24 measured vertical ionisation energies of transition metals' compounds (d⁰ and d¹⁰ halides and oxides, metallocenes and two carbonyls), ωB97M-V is off by a mean of 0.22 eV (2.3%), which passes the limit of 5% that was set beforehand, as do its trends. It had no case like this one, so this counts as unchecked.", "On 23 measured adiabatic ionisation energies of transition metals' compounds (small oxides, carbonyls, Cp compounds and three monofluorides), ωB97M-V is off by a mean of 0.22 eV (2.9%), which passes the limit of 5% that was set beforehand, as do its trends. It had no case like this one, so this counts as unchecked.", "On 36 measured adiabatic electron affinities of transition metals' compounds (mostly oxides and carbonyls, with only two halides), ωB97M-V is off by a mean of 0.20 eV (9.8%), which passes the limit of 12% that was set beforehand, as do its trends. It had no case like this one, so this counts as unchecked.", "On 14 measured vertical detachment energies (two thirds of them of metal halides' closed-shell anions), ωB97M-V is off by a mean of 0.13 eV (2.7%), but that is too few to judge. It gave no value for 1 more. Its mean signed error is -2.0%, and its largest is 0.22 eV. Its differences between related molecules are 17% off, and 5 of the 5 that are clearly not zero have the right sign. The other methods' mean errors are PBE0-D3(BJ) 11.1% on 14, r²SCAN-D4 15.0% on 14, B2GP-PLYP-D3(BJ) 5.4% on 14, CCSD(T) 1.2% on 14.", "On 16 measured thresholds of dissociative ionisation (of halomethanes, three hydrides and three carbonyls), ωB97M-V is off by a mean of 0.25 eV (2.1%), which passes the limit of 3% that was set beforehand, as do its trends. It had no case like this one, so this counts as unchecked.", "Vertical affinities and the other thresholds have no check of their own."], "check_of_the_search": "120 of these molecules, of up to 25 atoms, were drawn at random and calculated again from other starts, with twice the search. Of 63 main-group ones, 59 kept their ionisation energies and adiabatic affinity within 0.05 eV (about 0.5% of an ionisation energy), and in 1 a value changed by over 0.2 eV or only one search found the ion. Of 57 with a transition metal, 54 kept their ionisation energies and adiabatic affinity within 0.05 eV (about 0.5% of an ionisation energy), and in none a value changed by over 0.2 eV or only one search found the ion.", "check_in_a_second_code": "Psi4 1.11 repeated ωB97M-V's single points for 56 small molecules drawn at random, from its own first guess and with no search for the electronic state. Of 99 adiabatic ionisation energies and affinities, 88 agree within 0.02 eV (about 0.2% of an ionisation energy, or 1% of an affinity), and 9 differ by over 0.1 eV. In 8 of those Psi4's total energies are the higher, as they would be if it stopped in a higher state. The median difference is 0.3 meV. ", "doubts": ["Some of these results are doubtful; see the notes after them."], "ionisation": {"vertical_ionisation_energy": {"eV": {"ωB97M-V": 4.54, "PBE0-D3(BJ)": 4.58, "r²SCAN-D4": 4.63, "B2GP-PLYP-D3(BJ)": 4.57}, "agreement": "They agree on its sign, and span 0.09 eV (2% of ωB97M-V's).", "of_which_eV": {"spin–orbit": 0.0}}, "adiabatic_ionisation_energy": {"the_ion_is": "rearranged", "eV": {"ωB97M-V": 4.19, "PBE0-D3(BJ)": 4.25, "r²SCAN-D4": 4.27, "B2GP-PLYP-D3(BJ)": 4.17}, "agreement": "They agree on its sign, and span 0.10 eV (2% of ωB97M-V's).", "of_which_eV": {"zero-point": 0.03, "spin–orbit": 0.0}}, "the_ion's_relaxation_from_the_neutral's_structure_in_ωB97M-V_eV": -0.38, "the_orbital_that_is_emptied_in_ωB97M-V": {"percent_on": {"Y 5s": 50, "Y 4d": 34, "C 2p": 5, "beyond the free atoms' filled and partly filled shells": 11}, "rms_radius_Å": 2.1, "without_that_electron_it_is_a": "singlet"}, "notes": ["Y(EtCp)2⁺ has 2 new Y–C contacts at a bonding distance (2.86 Å).", "A spectrum is unlikely to show the adiabatic value, since that form is so unlike the neutral, and a barrier may lie between them.", "In the search's def2-SVP, the lowest form with the neutral's bonds is a singlet 0.5 eV higher, which may not be a minimum."]}, "attachment": {"vertical_electron_affinity": {"eV": {"ωB97M-V": 0.14, "PBE0-D3(BJ)": 0.27, "r²SCAN-D4": 0.35, "B2GP-PLYP-D3(BJ)": 0.17}, "agreement": "They agree on its sign, and span 0.21 eV (150% of ωB97M-V's).", "of_which_eV": {"spin–orbit": 0.01}}, "adiabatic_electron_affinity": {"eV": {"ωB97M-V": 0.28, "PBE0-D3(BJ)": 0.36, "r²SCAN-D4": 0.45, "B2GP-PLYP-D3(BJ)": 0.29}, "agreement": "They agree on its sign, and span 0.17 eV (61% of ωB97M-V's).", "of_which_eV": {"zero-point": 0.05, "spin–orbit": 0.01}}, "anion's_vertical_detachment_energy": {"eV": {"ωB97M-V": 0.26, "PBE0-D3(BJ)": 0.36, "r²SCAN-D4": 0.45, "B2GP-PLYP-D3(BJ)": 0.28}, "agreement": "They agree on its sign, and span 0.19 eV (73% of ωB97M-V's).", "of_which_eV": {"spin–orbit": 0.01}}, "the_ion's_relaxation_from_the_neutral's_structure_in_ωB97M-V_eV": -0.09, "the_extra_electron's_orbital_in_the_relaxed_anion_in_ωB97M-V": {"percent_on": {"Y 5s": 48, "Y 4d": 22, "C 2p": 4, "beyond the free atoms' filled and partly filled shells": 25}, "rms_radius_Å": 3.1, "note": "One of the two states is a broken-symmetry singlet, which can make this orbital too local.", "without_that_electron_it_is_a": "doublet"}}, "breaking": {"a_threshold_is": "The least energy that an electron has to bring, for two parts at rest in their lowest forms. An ion can appear later than that, since no barrier or rate of breaking is calculated, and attachment happens only at the molecule's resonances, which aren't calculated either. A negative threshold means that the step gives out energy. To break a bond into neutrals or an ion pair, an electron usually has to excite the molecule first, which can take several eV more than the energy given. Only the breaks that are listed were calculated, and another, such as one within a ligand or the loss of H2 or HX, may need less.", "breaks": [{"parts": [{"species": "Y(EtCp)", "name": "(ethylcyclopentadienyl)yttrium", "spins": {"Y(EtCp)": "singlet", "Y(EtCp)⁺": "doublet", "Y(EtCp)⁻": "doublet"}, "in_ωB97M-V_eV": {"adiabatic ionisation energy, to Y(EtCp)⁺ (rearranged)": 5.3, "adiabatic electron affinity": 0.3}, "notes": ["Y(EtCp)⁺ has 1 new Y–C contact at a bonding distance (2.75 Å) and 2 new Y–H contacts at a bonding distance (2.48 Å).", "In the search's def2-SVP, the lowest form with the neutral's bonds is a doublet 0.2 eV higher, which may not be a minimum."]}, {"species": "EtCp", "name": "ethylcyclopentadienyl radical", "spins": {"EtCp": "doublet", "EtCp⁺": "triplet", "EtCp⁻": "singlet"}, "in_ωB97M-V_eV": {"adiabatic ionisation energy": 7.92, "adiabatic electron affinity": 1.67}}], "thresholds": [{"bond dissociation energy at 0 K": "Y(EtCp)2 → Y(EtCp) + EtCp", "eV": {"ωB97M-V": 4.07, "PBE0-D3(BJ)": 4.21, "r²SCAN-D4": 4.35, "B2GP-PLYP-D3(BJ)": 4.23}, "agreement": "They agree on its sign, and span 0.28 eV (7% of ωB97M-V's).", "of_which_eV": {"zero-point": -0.12, "spin–orbit": 0.0}}, {"dissociative ionisation": "e⁻ + Y(EtCp)2 → Y(EtCp)⁺ (rearranged) + EtCp + 2 e⁻", "eV": {"ωB97M-V": 9.36, "PBE0-D3(BJ)": 9.21, "r²SCAN-D4": 9.09, "B2GP-PLYP-D3(BJ)": 9.51}, "agreement": "They agree on its sign, and span 0.42 eV (4% of ωB97M-V's).", "of_which_eV": {"zero-point": -0.11, "spin–orbit": 0.0}, "dissociation_energy_of_Y(EtCp)2⁺_into_these_in_ωB97M-V_eV": 5.17}, {"dissociative ionisation": "e⁻ + Y(EtCp)2 → Y(EtCp) + EtCp⁺ + 2 e⁻", "eV": {"ωB97M-V": 11.99, "PBE0-D3(BJ)": 12.03, "r²SCAN-D4": 12.11, "B2GP-PLYP-D3(BJ)": 12.03}, "agreement": "They agree on its sign, and span 0.12 eV (1% of ωB97M-V's).", "of_which_eV": {"zero-point": -0.09, "spin–orbit": 0.0}, "dissociation_energy_of_Y(EtCp)2⁺_into_these_in_ωB97M-V_eV": 7.8}, {"dissociative attachment": "e⁻ + Y(EtCp)2 → Y(EtCp)⁻ + EtCp", "eV": {"ωB97M-V": 3.77, "PBE0-D3(BJ)": 3.62, "r²SCAN-D4": 3.46, "B2GP-PLYP-D3(BJ)": 3.95}, "agreement": "They agree on its sign, and span 0.49 eV (13% of ωB97M-V's).", "of_which_eV": {"zero-point": -0.18, "spin–orbit": -0.01}, "dissociation_energy_of_Y(EtCp)2⁻_into_these_in_ωB97M-V_eV": 4.05}, {"dissociative attachment": "e⁻ + Y(EtCp)2 → Y(EtCp) + EtCp⁻", "eV": {"ωB97M-V": 2.4, "PBE0-D3(BJ)": 2.6, "r²SCAN-D4": 2.78, "B2GP-PLYP-D3(BJ)": 2.5}, "agreement": "They agree on its sign, and span 0.38 eV (16% of ωB97M-V's).", "of_which_eV": {"zero-point": -0.14, "spin–orbit": 0.0}, "dissociation_energy_of_Y(EtCp)2⁻_into_these_in_ωB97M-V_eV": 2.68}, {"ion pair": "e⁻ + Y(EtCp)2 → Y(EtCp)⁺ (rearranged) + EtCp⁻ + e⁻", "eV": {"ωB97M-V": 7.7, "PBE0-D3(BJ)": 7.6, "r²SCAN-D4": 7.51, "B2GP-PLYP-D3(BJ)": 7.78}, "agreement": "They agree on its sign, and span 0.27 eV (4% of ωB97M-V's).", "of_which_eV": {"zero-point": -0.13, "spin–orbit": 0.0}}]}], "notes": ["In ωB97M-V the lowest dissociative ionisation here is e⁻ + Y(EtCp)2 → Y(EtCp)⁺ (rearranged) + EtCp + 2 e⁻, at 9.36 eV. It's the lowest in the other methods too.", "Of the thresholds given, the lowest whose ion keeps its own bonds is e⁻ + Y(EtCp)2 → Y(EtCp) + EtCp⁺ + 2 e⁻, at 11.99 eV.", "In ωB97M-V the lowest dissociative attachment here is e⁻ + Y(EtCp)2 → Y(EtCp) + EtCp⁻, at 2.40 eV. It's the lowest in the other methods too."]}, "structures": [{"species": "Y(EtCp)2", "spin": "doublet", "⟨S²⟩_in_ωB97M-V": 0.75, "in_ωB97X-D3(BJ)": {"parts": [{"part": "Y", "count": 1, "Hirshfeld_charge_e": 0.31, "Hirshfeld_spin": 0.83}, {"part": "EtCp", "count": 2, "distances_Å": {"Y–C": [2.604, 2.61, 2.611, 2.611, 2.621]}, "Hirshfeld_charge_e": -0.15, "Hirshfeld_spin": 0.09}], "angles_degrees": {"EtCp–Y–EtCp": [138]}, "zero_point_energy_eV": 7.687, "atoms_Å": "Y 0.000 0.000 0.000; C 0.702 0.298 2.497; C 1.817 -0.312 1.863; C 2.405 -1.670 2.169; C 1.420 -2.660 2.789; C 2.344 0.632 0.943; C 1.572 1.819 1.018; C 0.553 1.611 1.977; H 0.080 -0.154 3.271; H 2.834 -2.093 1.246; H 3.259 -1.533 2.857; H 0.542 -2.813 2.141; H 1.896 -3.640 2.953; H 1.054 -2.304 3.765; H 3.218 0.476 0.309; H 1.741 2.732 0.445; H -0.209 2.334 2.274; C 0.617 -2.358 -0.938; C 1.265 -1.433 -1.798; C 2.751 -1.319 -2.029; C 3.226 -2.212 -3.181; C 0.250 -0.726 -2.497; C -1.012 -1.218 -2.074; C -0.786 -2.230 -1.111; H 1.121 -3.070 -0.282; H 3.288 -1.592 -1.106; H 3.014 -0.269 -2.244; H 2.720 -1.941 -4.121; H 2.997 -3.270 -2.974; H 4.313 -2.120 -3.336; H 0.421 0.044 -3.252; H -1.985 -0.880 -2.433; H -1.552 -2.816 -0.599"}}, {"species": "Y(EtCp)2⁺", "spin": "singlet", "starts_relaxed": {"by the learned potential": 32, "by DFT": 2}, "in_ωB97X-D3(BJ)": {"parts": [{"part": "Y", "count": 1, "Hirshfeld_charge_e": 0.61}, {"part": "EtCp", "count": 2, "distances_Å": {"Y–C": [2.513, 2.518, 2.543, 2.57, 2.585]}, "Hirshfeld_charge_e": 0.2}], "angles_degrees": {"EtCp–Y–EtCp": [141]}, "zero_point_energy_eV": 7.719, "atoms_Å": "Y 0.000 0.000 0.000; C -0.898 0.637 2.265; C 0.491 0.386 2.434; C 1.090 -0.908 2.931; C 1.173 -1.914 1.772; C 1.197 1.408 1.746; C 0.246 2.294 1.165; C -1.047 1.818 1.485; H -1.711 0.036 2.679; H 2.094 -0.736 3.345; H 0.474 -1.331 3.739; H 1.847 -1.557 0.960; H 1.590 -2.886 2.070; H 0.171 -2.157 1.354; H 2.284 1.511 1.700; H 0.471 3.211 0.616; H -1.990 2.296 1.218; C -0.624 -1.650 -1.830; C -0.537 -0.365 -2.427; C 0.655 0.169 -3.185; C 1.703 0.692 -2.190; C -1.597 0.424 -1.902; C -2.342 -0.377 -0.992; C -1.743 -1.658 -0.948; H 0.037 -2.496 -2.037; H 0.349 0.984 -3.857; H 1.099 -0.619 -3.812; H 2.096 -0.119 -1.536; H 1.312 1.526 -1.567; H 2.595 1.109 -2.680; H -1.813 1.461 -2.167; H -3.241 -0.072 -0.456; H -2.109 -2.515 -0.380"}}, {"species": "Y(EtCp)2⁻", "spin": "singlet", "⟨S²⟩_in_ωB97M-V": 0.28, "spins_relaxed": ["singlet", "triplet"], "electronic_energies_of_other_low_spins_over_this_one_eV": {"triplet": {"ωB97M-V": 0.23, "PBE0-D3(BJ)": 0.05, "r²SCAN-D4": 0.03, "B2GP-PLYP-D3(BJ)": 0.11}}, "starts_relaxed": {"by the learned potential": 56, "by DFT": 6}, "in_ωB97X-D3(BJ)": {"parts": [{"part": "Y", "count": 1, "Hirshfeld_charge_e": -0.05, "Hirshfeld_spin": -0.05}, {"part": "EtCp", "count": 1, "distances_Å": {"Y–C": [2.643, 2.646, 2.652, 2.662, 2.682]}, "Hirshfeld_charge_e": -0.48, "Hirshfeld_spin": 0.02}, {"part": "EtCp", "count": 1, "distances_Å": {"Y–C": [2.644, 2.65, 2.659, 2.668, 2.671]}, "Hirshfeld_charge_e": -0.47, "Hirshfeld_spin": 0.03}], "angles_degrees": {"EtCp–Y–EtCp": [133]}, "zero_point_energy_eV": 7.642, "atoms_Å": "Y 0.000 0.000 0.000; C 0.801 0.254 2.526; C 1.882 -0.388 1.871; C 2.442 -1.758 2.170; C 1.449 -2.719 2.824; C 2.421 0.539 0.940; C 1.691 1.754 1.032; C 0.685 1.572 2.011; H 0.157 -0.188 3.287; H 2.829 -2.201 1.237; H 3.322 -1.647 2.832; H 0.545 -2.832 2.203; H 1.897 -3.715 2.974; H 1.125 -2.347 3.809; H 3.270 0.352 0.282; H 1.869 2.657 0.448; H -0.078 2.299 2.292; C 0.697 -2.424 -0.871; C 1.336 -1.512 -1.751; C 2.819 -1.373 -1.974; C 3.317 -2.216 -3.156; C 0.319 -0.848 -2.491; C -0.937 -1.358 -2.067; C -0.705 -2.331 -1.067; H 1.204 -3.095 -0.176; H 3.360 -1.672 -1.061; H 3.069 -0.313 -2.150; H 2.809 -1.919 -4.087; H 3.103 -3.285 -2.990; H 4.405 -2.102 -3.306; H 0.483 -0.095 -3.262; H -1.914 -1.020 -2.415; H -1.467 -2.889 -0.523"}}], "notes_on_the_results": {"doubts": ["In ωB97M-V, Y(EtCp)2⁻ is a mixture of spins (⟨S²⟩ is 0.28, against 0.00 for a pure singlet), and no energy is corrected for that.", "The methods disagree on the spin of Y(EtCp): the triplet is lower in r²SCAN-D4, by up to 0.20 eV. The relaxed Y(EtCp) is taken as the singlet in every method.", "In the reference determinant of B2GP-PLYP-D3(BJ), Y(EtCp)⁻ is a mixture of spins (⟨S²⟩ is 0.90, against 0.75 for a pure doublet), which makes B2GP-PLYP-D3(BJ) less sure.", "The methods disagree on the spin of EtCp⁺: the singlet is lower in ωB97M-V, by up to 0.08 eV. The relaxed EtCp⁺ is taken as the triplet in every method.", "In ωB97M-V, Y(EtCp)2⁻ at the neutral's structure is a mixture of spins (⟨S²⟩ is 0.47, against 0.00 for a pure singlet), and no energy is corrected for that."]}, "run_times": ["ωB97X-D3(BJ) relaxations of a neutral species, with its vibrations, and its single points in four functionals and with spin–orbit coupling, and its ions at that structure, its Hartree–Fock orbitals and its dipole in small fields, in PySCF (33 atoms): 9,695 s on 16 vCPUs (Intel Xeon).", "search over the ions' shapes, conformers and spins, with the learned potential OrbMol-v2, 3 runs (16 to 33 atoms): 79 to 632 s each on 4 vCPUs (AMD EPYC).", "ωB97X-D3(BJ) relaxations of a cation, with its vibrations, and its single points in four functionals and with spin–orbit coupling, in PySCF (33 atoms): 3,496 s on 16 vCPUs (AMD EPYC).", "ωB97X-D3(BJ) relaxations of an anion, with its vibrations, and its single points in four functionals and with spin–orbit coupling, in PySCF (33 atoms): 7,199 s on 16 vCPUs (Intel Xeon).", "search over shapes, conformers and spins, with the learned potential OrbMol-v2 (17 atoms): 65 s on 4 vCPUs (AMD EPYC).", "ωB97X-D3(BJ) relaxations of a neutral species, with its vibrations, and its single points in four functionals and with spin–orbit coupling, and its ions at that structure, its Hartree–Fock orbitals and its dipole in small fields, in PySCF, 2 runs (16 to 17 atoms): 939 to 1,169 s each on 8 vCPUs (AMD EPYC).", "ωB97X-D3(BJ) relaxations of a cation, with its vibrations, and its single points in four functionals and with spin–orbit coupling, in PySCF, 2 runs (16 to 17 atoms): 622 to 863 s each on 8 vCPUs (AMD EPYC).", "ωB97X-D3(BJ) relaxations of an anion, with its vibrations, and its single points in four functionals and with spin–orbit coupling, in PySCF, 2 runs (16 to 17 atoms): 391 to 1,789 s each on 8 vCPUs (AMD EPYC, Intel Xeon).", "ωB97X-D3(BJ) relaxations of a cation, with a single point in ωB97M-V, in PySCF (17 atoms): 69 s on 8 vCPUs (AMD EPYC).", "a repeat of two charges' ωB97M-V single points, for the orbital between them, in PySCF, 2 runs (33 atoms): 1,469 to 1,591 s each on 16 vCPUs (AMD EPYC, Intel Xeon)."]}